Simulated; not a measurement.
{"formula": "ScMo2Mn9", "space_group": "C2", "property": "orbital make-up of the electronic states", "method": {"name": "r²SCAN, with Löwdin's projections of the states", "program": "our DFT code", "known_error": "In our tests on 61 crystals, our DFT code and VASP agreed within 0.05 eV on a centre and 1 point on a share nine times in ten, but another choice of orbitals often changes a share by 10 to 60% of itself, and typically moves a centre by 0.1 eV, or by 0.3 for an early metal's d and 0.7 for a metal's p."}, "notes": ["Our DFT code projects the states on free atoms' orbitals, made orthogonal by Löwdin's method, and our own script averages over energy, so counts and shares are approximate.", "A shell's centre is the mean energy of the middle 80% of its filled states, over all its element's atoms, and its marks are the means around their 10% and 90% points. Its count includes its share of the bonds, so a formally empty shell has one too.", "Energies are from the Fermi level, and states are counted down to −12 eV, or −17 for Sc 3d and Mo 4d. A shell may have gaps between its marks, so its centre is a mean and needn't be a level. Weight in a distant band can pull a mark far out, and the centre too.", "Densities of states are of both spins, and are converged to about 5%, except beside narrow peaks and in dips. Those at the Fermi level are averaged over about 0.1 eV, so beside a steep edge they take in its tail.", "The rest of the states lies in shells that aren't named, such as most elements' outer s, or in no orbital, as between the atoms. Most metals' empty p shells aren't projected on, so their neighbours' counts and shares take in part of that weight.", "The d shell of Sc is wide enough to take in part of the neighbours' states, so its weight in the filled states and at the Fermi level can be too high.", "The remaining notes are on the crystal's structure and ground state.", "A non-collinear magnetic order, of which none was calculated, may be lower.", "r²SCAN can give a metal moments that are too large, or that the real one lacks, and can choose the wrong order.", "r²SCAN's large moments on Mn made several metals' volumes over 5% too large in our tests."], "caution": "The crystal's structure or ground state is in some doubt; see the notes after the results.", "structure": {"cell": {"a": 8.671, "b": 5.001, "c": 8.621, "beta": 109.37}, "sites": [["Sc", "2a", 0, 0, 0], ["Mo", "4c", 0.1473, 0.9783, 0.4403], ["Mn", "2b", 0, 0.5, 0.5], ["Mn", "4c", 0.086, 0.4596, 0.2565], ["Mn", "4c", 0.1612, 0.2144, 0.7381], ["Mn", "4c", 0.1659, 0.5158, 0.9971], ["Mn", "4c", 0.1696, 0.7288, 0.7362]], "relaxed_in": "r²SCAN", "starting_structure": "a calculated one from the Alexandria database"}, "values": {"filled_shells": {"Sc 3d": {"electrons_per_atom": 1.9, "centre_eV": -1.9, "lower_mark_eV": -4.4, "upper_mark_eV": -0.4}, "Mo 4d": {"electrons_per_atom": 5.5, "centre_eV": -1.89, "lower_mark_eV": -4.2, "upper_mark_eV": -0.4}, "Mn 3d": {"electrons_per_atom": 5.7, "centre_eV": -3.06, "lower_mark_eV": -4.4, "upper_mark_eV": -1.0}}, "states_at_the_fermi_level_per_eV_per_atom": 0.64, "mean_states_per_eV_per_atom_in_ranges_from_the_fermi_level": {"−1.5 to 0 eV": 0.95, "−0.3 to 0 eV": 0.73, "0 to 0.3 eV": 0.6, "0 to 1.5 eV": 1.15}, "shares_at_the_fermi_level_percent": {"Mn 3d": 55, "Mo 4d": 22, "Sc 3d": 6, "the rest": 17}, "states_at_the_fermi_level_per_eV_per_atom_of_its_element": {"Sc 3d": 0.48, "Mo 4d": 0.86, "Mn 3d": 0.47}}, "ground_state": {"method": "r²SCAN", "program": "our DFT code", "energy_above_hull_meV_per_atom": 132, "magnetic_order": "antiferromagnetic"}, "notes_on_the_results": {"notes": ["Within 1.5 eV of the Fermi level the density of states, per eV and atom and averaged over about 0.1 eV, is highest (1.47) at +0.65 eV. Within 1.5 eV of the Fermi level it is lowest (0.55) at +0.15 eV.", "The remaining notes are on the crystal's structure and ground state.", "The crystal's relaxation began in space group R-3m with 12 atoms in the primitive cell, and didn't keep that symmetry.", "Against the structure on which the magnetic orders were first compared, the lowest one's relaxation strains the crystal by up to 1.8% and shifts atoms by up to 0.17 Å."]}, "run_times": {"this_property": ["Our DFT code, r²SCAN single point with density of states (24 atoms, 175 k-points, 832-point k-mesh for the density of states, spin-polarised): 25 min on 16 vCPUs (Intel Xeon)."]}}